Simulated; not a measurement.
{"material": "amorphous In₅₉Zn₄₁ oxide", "family": "amorphous oxide semiconductors", "design": {"base": "Zn", "second": "In", "second_percent": 59, "third": null, "third_percent": 0, "fourth": null, "fourth_percent": 0}, "nominal_atomic_percent": {"In": 25.71, "O": 56.43, "Zn": 17.86}, "method": "One cell of this glass, which learned potentials quenched from the melt and DFT then relaxed. One cell's values scatter about the glass's. Springs kept the hot anions from pairing. So fast a quench leaves more disorder than a real glass has, and the composition may really crystallise or unmix. VASP then calculated the cells in r²SCAN+rVV10 at one k-point, without spin. A cell counts as relaxed if no force is over 0.15 eV/Å. A learned potential proposes how the ions follow a strain or a field, and directions in which it slides are pinned. That can leave one cell's modulus a fifth too high. The moduli are Voigt's averages, an upper bound. Neighbours are counted within 1.32 times the cation's usual distance to its three nearest anions, and their means are over the cations. The mean bond length averages each kind of bond's median. The formation energy is from the elements' crystals and molecules, whose runs had their own cutoff and k-meshes, with no correction. The electrons' responses are plain r²SCAN's. The spectrum is of independent electrons on a finer mesh, with the empty bands raised by HSE06's shift. Tauc's line is fitted where α is 30,000 to 200,000 per cm, and no gap is given where it ends well below the cells' lowest transitions. The index is at 633 nm, from ε∞ in a finite field, with that spectrum's dispersion.", "check_against_measurements": {"summary": "Against measurements on dense films and bulk glasses of oxides and oxynitrides, this method's mean error, and its root-mean-square error in a change, were: density 1% low and 5% (45 cases); Young's modulus 18% low and 21% (29 cases); index 1% high and 3% (34 cases); dielectric constant κ 3% low and 37% (76 cases); Tauc gap 13% low and 23% (31 cases, and 1 with no value). Over amorphous materials of all sorts, they were 1% high and 2% for 50 bond lengths, and 1% high and 13% for 53 coordination numbers. No formation energy or thermal conductivity was compared.", "properties": {"density": {"bar": "met", "least_change_taken_as_resolved": "12%"}, "Young's modulus": {"bar": "missed, with an error in a change of 21% (23% among films), against a bar of 11% and 64% for predicting no change", "least_change_taken_as_resolved": "26%"}, "refractive index": {"bar": "missed, with an error in a change of 4.1% among films, against a bar of 3.5% and 19% for predicting no change", "least_change_taken_as_resolved": "7%"}, "dielectric constant κ": {"bar": "missed, with an error in a change of 37% (45% among films), against a bar of 15% and 90% for predicting no change", "least_change_taken_as_resolved": "57%"}, "mean bond length": {"bar": "missed, with an error in a change of 2.7% among films, against a bar of 2% and 22% for predicting no change", "least_change_taken_as_resolved": "4%"}, "mean coordination number": {"bar": "missed, with an error in a change of 13% (15% among films), against a bar of 10% and 69% for predicting no change", "least_change_taken_as_resolved": "17%"}}}, "atoms_in_the_cell": {"In": 26, "O": 57, "Zn": 18}, "density_g_per_cm3": 6.382, "youngs_modulus_gpa": 94.252, "mean_coordination": 5.023, "mean_bond_length_angstrom": 2.103, "formation_energy_ev_per_atom": -1.68, "bulk_modulus_gpa": 111.826, "shear_modulus_gpa": 34.664, "failures": [], "structure_from_the_learned_potential": {"cubic_cell_side_angstrom": 10.996, "positions_angstrom": {"In": [[7.296, 1.509, 2.014], [2.892, 2.582, 5.461], [1.166, 5.972, 4.434], [6.195, 2.774, 5.47], [9.417, 0.604, 5.556], [9.288, 4.705, 5.52], [4.136, 5.204, 3.307], [10.496, 10.632, 8.827], [4.157, 8.869, 5.093], [1.585, 5.1, 7.731], [2.286, 10.642, 10.908], [5.038, 4.36, 0.399], [4.542, 0.073, 2.716], [2.008, 8.246, 2.098], [10.288, 0.846, 0.848], [6.852, 6.562, 5.15], [1.358, 10.93, 3.431], [5.028, 8.02, 10.909], [10.749, 3.252, 3.163], [0.245, 7.913, 10.202], [7.141, 5.147, 8.451], [9.504, 8.262, 4.619], [7.989, 1.885, 8.429], [7.621, 10.22, 10.662], [1.883, 5.146, 0.647], [5.011, 1.23, 10.57]], "O": [[8.541, 10.711, 1.642], [1.133, 4.336, 9.712], [0.821, 1.076, 10.218], [7.845, 7.504, 3.539], [6.454, 0.616, 9.107], [0.622, 7.003, 0.975], [3.714, 10.992, 9.248], [9.085, 2.558, 1.717], [4.54, 1.767, 6.605], [5.819, 5.215, 2.182], [8.891, 6.808, 6.006], [1.524, 3.803, 4.349], [2.984, 9.559, 3.459], [6.478, 2.793, 0.457], [6.108, 1.47, 3.703], [3.402, 8.994, 0.71], [8.74, 6.368, 8.897], [3.039, 1.28, 3.819], [1.264, 9.498, 9.361], [5.977, 5.739, 10.058], [2.235, 6.254, 6.133], [0.67, 1.586, 2.299], [2.461, 6.35, 2.845], [6.509, 3.357, 7.652], [10.226, 5.416, 3.752], [10.535, 4.461, 7.148], [8.469, 10.048, 4.523], [0.404, 0.079, 5.202], [9.875, 2.658, 5.008], [3.726, 4.837, 7.872], [5.575, 9.673, 6.569], [3.356, 3.932, 1.715], [3.454, 0.959, 1.109], [1.858, 2.81, 7.341], [8.632, 3.683, 9.429], [8.549, 5.774, 0.77], [10.237, 9.279, 7.085], [5.716, 9.702, 3.771], [0.855, 10.024, 1.517], [6.001, 0.022, 1.012], [6.081, 6.494, 7.105], [3.921, 2.924, 9.916], [9.459, 8.939, 10.102], [4.425, 4.055, 5.041], [0.519, 8.119, 4.298], [4.801, 6.888, 4.682], [4.178, 7.966, 8.894], [9.906, 1.241, 7.552], [9.05, 0.676, 10.061], [3.616, 6.11, 0.064], [0.356, 6.673, 8.582], [2.706, 9.396, 6.455], [7.323, 4.515, 4.999], [0.219, 4.275, 1.414], [6.707, 8.661, 9.596], [7.466, 1.178, 6.231], [6.815, 8.167, 1.084]], "Zn": [[9.732, 7.503, 7.68], [2.957, 9.324, 8.326], [2.515, 2.331, 2.177], [7.357, 9.331, 2.657], [8.05, 7.352, 10.44], [1.917, 2.53, 9.449], [0.893, 9.298, 6.021], [10.182, 4.874, 9.138], [4.188, 5.76, 6.237], [5.896, 8.295, 7.906], [7.192, 6.456, 2.003], [5.031, 0.199, 7.721], [4.556, 3.087, 8.081], [6.659, 10.688, 5.204], [0.054, 2.598, 6.758], [4.138, 6.076, 9.187], [10.157, 5.855, 1.777], [8.315, 3.815, 0.353]]}}, "structure_relaxed_by_dft": {"cubic_cell_side_angstrom": 10.97, "positions_angstrom": {"In": [[7.281, 1.503, 2.014], [2.883, 2.572, 5.451], [1.165, 5.961, 4.425], [6.178, 2.762, 5.457], [9.394, 0.593, 5.553], [9.265, 4.692, 5.516], [4.126, 5.179, 3.301], [10.47, 10.617, 8.812], [4.147, 8.832, 5.074], [1.58, 5.096, 7.707], [2.274, 10.618, 10.879], [5.026, 4.342, 0.386], [4.523, 0.068, 2.714], [1.994, 8.227, 2.102], [10.266, 0.841, 0.853], [6.834, 6.543, 5.131], [1.351, 10.91, 3.431], [5.006, 8.008, 10.885], [10.717, 3.251, 3.156], [0.238, 7.894, 10.174], [7.138, 5.135, 8.426], [9.482, 8.233, 4.593], [7.97, 1.878, 8.415], [7.604, 10.19, 10.635], [1.878, 5.143, 0.64], [4.998, 1.224, 10.548]], "O": [[8.53, 10.685, 1.641], [1.129, 4.337, 9.692], [0.808, 1.076, 10.196], [7.83, 7.482, 3.52], [6.435, 0.616, 9.084], [0.621, 6.989, 0.973], [3.707, 10.968, 9.232], [9.064, 2.557, 1.728], [4.53, 1.753, 6.583], [5.811, 5.174, 2.174], [8.866, 6.796, 5.994], [1.523, 3.801, 4.343], [2.97, 9.537, 3.456], [6.462, 2.772, 0.452], [6.086, 1.465, 3.696], [3.39, 8.982, 0.719], [8.736, 6.352, 8.883], [3.034, 1.278, 3.81], [1.26, 9.481, 9.333], [5.976, 5.722, 10.031], [2.24, 6.259, 6.114], [0.664, 1.582, 2.303], [2.456, 6.332, 2.835], [6.499, 3.351, 7.624], [10.197, 5.42, 3.75], [10.515, 4.457, 7.135], [8.456, 10.024, 4.499], [0.407, 0.086, 5.203], [9.846, 2.647, 4.998], [3.71, 4.817, 7.848], [5.56, 9.639, 6.544], [3.348, 3.927, 1.701], [3.443, 0.955, 1.104], [1.86, 2.8, 7.327], [8.608, 3.666, 9.407], [8.533, 5.761, 0.761], [10.195, 9.276, 7.064], [5.695, 9.663, 3.762], [0.837, 10.002, 1.506], [5.986, 0.009, 1.018], [6.067, 6.471, 7.084], [3.912, 2.925, 9.9], [9.433, 8.932, 10.075], [4.417, 4.041, 5.034], [0.523, 8.107, 4.272], [4.793, 6.863, 4.648], [4.169, 7.948, 8.874], [9.884, 1.239, 7.54], [9.021, 0.686, 10.045], [3.616, 6.115, 0.067], [0.384, 6.684, 8.541], [2.704, 9.364, 6.433], [7.304, 4.5, 4.988], [0.221, 4.266, 1.414], [6.693, 8.64, 9.566], [7.45, 1.169, 6.225], [6.786, 8.142, 1.081]], "Zn": [[9.712, 7.49, 7.659], [2.946, 9.297, 8.304], [2.503, 2.331, 2.161], [7.338, 9.311, 2.649], [8.013, 7.32, 10.423], [1.906, 2.523, 9.423], [0.889, 9.272, 6.016], [10.16, 4.862, 9.136], [4.188, 5.751, 6.225], [5.891, 8.272, 7.88], [7.168, 6.43, 1.999], [5.025, 0.195, 7.695], [4.55, 3.074, 8.063], [6.642, 10.66, 5.187], [0.059, 2.587, 6.736], [4.133, 6.058, 9.156], [10.131, 5.854, 1.78], [8.298, 3.805, 0.358]]}}, "run_times": ["melt and quench on the learned potential PET-MAD-S 1.6, 6 runs (101 atoms): 1,981 to 3,466 s each on 16 vCPUs (AMD EPYC, Intel Xeon).", "r²SCAN+rVV10 relaxation in VASP, 6 runs (101 atoms): 752 to 2,441 s each on 16 vCPUs (AMD EPYC, Intel Xeon).", "r²SCAN response to a field in VASP, 4 runs (101 atoms): 1,815 to 3,448 s each on 16 vCPUs (AMD EPYC, Intel Xeon).", "r²SCAN+rVV10 force constants in VASP, 4 runs (101 atoms): 1,577 to 2,436 s each on 16 vCPUs (AMD EPYC).", "r²SCAN+rVV10 elastic constants in VASP, 6 runs (101 atoms): 2,340 to 5,459 s each on 16 vCPUs (AMD EPYC, Intel Xeon).", "HSE06 levels in VASP, 4 runs (101 atoms): 219 to 523 s each on 16 vCPUs (AMD EPYC).", "r²SCAN optical spectrum in VASP, 4 runs (101 atoms): 1,130 to 1,701 s each on 16 vCPUs (AMD EPYC, Intel Xeon)."]}